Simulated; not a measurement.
{"formula": "C16H15NO2S", "space_group": "P-1", "property": "electric field gradients and quadrupole couplings", "method": {"name": "r²SCAN+rVV10", "program": "dft", "known_error": "In our tests on 74 crystals, 83 quadrupole couplings of various elements lay typically 10% from the measured ones, and within 25% four times in five, though small ones can be far off."}, "notes": ["The gradients are for atoms at rest. Vzz is the tensor's principal value of largest size. A coupling is the size of eQVzz/h, for the isotope's tabulated quadrupole moment Q (Stone, IAEA, INDC(NDS)-0833, 2021). A site's number counts its element's sites in the structure's order.", "Our tests had no ²H, and no ¹⁴N in a molecule. Where water or a CH₃, NH₃ or NH₄ group turns, a measured coupling is an average, and can be far smaller.", "The remaining notes are on the crystal's structure and ground state.", "In a crystal of molecules, the gap in r²SCAN+rVV10 was typically 35 to 45% narrower than by G₀W₀ in our tests."], "caution": "Some of these results are doubtful; see the notes after them.", "values": {"sites": {"C1": {"Vzz_1e21_V_per_m2": 0.43, "asymmetry": 1.0}, "C2": {"Vzz_1e21_V_per_m2": 1.0, "asymmetry": 0.7}, "C3": {"Vzz_1e21_V_per_m2": -0.49, "asymmetry": 0.49}, "C4": {"Vzz_1e21_V_per_m2": 2.63, "asymmetry": 0.6}, "C5": {"Vzz_1e21_V_per_m2": 4.54, "asymmetry": 0.14}, "C6": {"Vzz_1e21_V_per_m2": -1.11, "asymmetry": 0.7}, "C7": {"Vzz_1e21_V_per_m2": -2.26, "asymmetry": 0.79}, "C8": {"Vzz_1e21_V_per_m2": -3.22, "asymmetry": 0.78}, "C9": {"Vzz_1e21_V_per_m2": 2.78, "asymmetry": 0.27}, "C10": {"Vzz_1e21_V_per_m2": 2.15, "asymmetry": 0.88}, "C11": {"Vzz_1e21_V_per_m2": 3.3, "asymmetry": 0.06}, "C12": {"Vzz_1e21_V_per_m2": 3.15, "asymmetry": 0.21}, "C13": {"Vzz_1e21_V_per_m2": 3.07, "asymmetry": 0.18}, "C14": {"Vzz_1e21_V_per_m2": 2.97, "asymmetry": 0.17}, "C15": {"Vzz_1e21_V_per_m2": 0.48, "asymmetry": 0.98}, "C16": {"Vzz_1e21_V_per_m2": 0.85, "asymmetry": 0.69}, "H1": {"Vzz_1e21_V_per_m2": 2.75, "asymmetry": 0.02, "isotope": "2H", "quadrupole_coupling_size_MHz": 0.19, "highest_NQR_line_MHz": 0.143}, "H2": {"Vzz_1e21_V_per_m2": 2.7, "asymmetry": 0.03, "isotope": "2H", "quadrupole_coupling_size_MHz": 0.187, "highest_NQR_line_MHz": 0.141}, "H3": {"Vzz_1e21_V_per_m2": 2.71, "asymmetry": 0.04, "isotope": "2H", "quadrupole_coupling_size_MHz": 0.187, "highest_NQR_line_MHz": 0.142}, "H4": {"Vzz_1e21_V_per_m2": 2.79, "asymmetry": 0.03, "isotope": "2H", "quadrupole_coupling_size_MHz": 0.193, "highest_NQR_line_MHz": 0.146}, "H5": {"Vzz_1e21_V_per_m2": 2.7, "asymmetry": 0.02, "isotope": "2H", "quadrupole_coupling_size_MHz": 0.186, "highest_NQR_line_MHz": 0.141}, "H6": {"Vzz_1e21_V_per_m2": 2.78, "asymmetry": 0.02, "isotope": "2H", "quadrupole_coupling_size_MHz": 0.192, "highest_NQR_line_MHz": 0.145}, "H7": {"Vzz_1e21_V_per_m2": 2.84, "asymmetry": 0.08, "isotope": "2H", "quadrupole_coupling_size_MHz": 0.196, "highest_NQR_line_MHz": 0.151}, "H8": {"Vzz_1e21_V_per_m2": 2.72, "asymmetry": 0.06, "isotope": "2H", "quadrupole_coupling_size_MHz": 0.188, "highest_NQR_line_MHz": 0.144}, "H9": {"Vzz_1e21_V_per_m2": 2.7, "asymmetry": 0.07, "isotope": "2H", "quadrupole_coupling_size_MHz": 0.186, "highest_NQR_line_MHz": 0.143}, "H10": {"Vzz_1e21_V_per_m2": 2.7, "asymmetry": 0.03, "isotope": "2H", "quadrupole_coupling_size_MHz": 0.187, "highest_NQR_line_MHz": 0.141}, "H11": {"Vzz_1e21_V_per_m2": 2.9, "asymmetry": 0.06, "isotope": "2H", "quadrupole_coupling_size_MHz": 0.201, "highest_NQR_line_MHz": 0.154}, "H12": {"Vzz_1e21_V_per_m2": 2.91, "asymmetry": 0.06, "isotope": "2H", "quadrupole_coupling_size_MHz": 0.201, "highest_NQR_line_MHz": 0.154}, "H13": {"Vzz_1e21_V_per_m2": 2.72, "asymmetry": 0.01, "isotope": "2H", "quadrupole_coupling_size_MHz": 0.188, "highest_NQR_line_MHz": 0.141}, "H14": {"Vzz_1e21_V_per_m2": 2.75, "asymmetry": 0.02, "isotope": "2H", "quadrupole_coupling_size_MHz": 0.19, "highest_NQR_line_MHz": 0.143}, "H15": {"Vzz_1e21_V_per_m2": 2.74, "asymmetry": 0.04, "isotope": "2H", "quadrupole_coupling_size_MHz": 0.189, "highest_NQR_line_MHz": 0.144}, "O1": {"Vzz_1e21_V_per_m2": 15.4, "asymmetry": 0.53, "isotope": "17O", "quadrupole_coupling_size_MHz": 9.56, "highest_NQR_line_MHz": 2.73}, "O2": {"Vzz_1e21_V_per_m2": -14.1, "asymmetry": 0.13, "isotope": "17O", "quadrupole_coupling_size_MHz": 8.73, "highest_NQR_line_MHz": 2.61}, "N": {"Vzz_1e21_V_per_m2": -7.13, "asymmetry": 0.73, "Vzz_axis": "at 38° to its shortest bond (to C)", "isotope": "14N", "quadrupole_coupling_size_MHz": 3.52, "highest_NQR_line_MHz": 3.28}, "S": {"Vzz_1e21_V_per_m2": 20.8, "asymmetry": 0.41, "isotope": "33S", "quadrupole_coupling_size_MHz": 34.8, "highest_NQR_line_MHz": 17.9}}}, "structure": {"cell": {"a": 6.842, "b": 9.229, "c": 10.522, "alpha": 102.41, "beta": 96, "gamma": 91.77}, "sites": [["C", "2i", 0.0053, 0.2683, 0.3485], ["C", "2i", 0.0086, 0.0997, 0.3251], ["C", "2i", 0.1603, 0.6744, 0.5711], ["C", "2i", 0.188, 0.1419, 0.7591], ["C", "2i", 0.1897, 0.977, 0.7369], ["C", "2i", 0.2246, 0.2075, 0.8927], ["C", "2i", 0.2238, 0.3618, 0.9139], ["C", "2i", 0.2509, 0.0875, 0.9629], ["C", "2i", 0.2522, 0.6288, 0.0239], ["C", "2i", 0.2584, 0.4791, 0.0314], ["C", "2i", 0.2891, 0.7411, 0.1356], ["C", "2i", 0.3024, 0.4443, 0.1541], ["C", "2i", 0.3333, 0.7054, 0.2571], ["C", "2i", 0.3399, 0.5572, 0.2656], ["C", "2i", 0.3589, 0.7461, 0.6384], ["C", "2i", 0.3596, 0.915, 0.6623], ["H", "2i", 0.0124, 0.6988, 0.7458], ["H", "2i", 0.0422, 0.0675, 0.419], ["H", "2i", 0.1212, 0.0579, 0.2624], ["H", "2i", 0.1478, 0.3173, 0.3988], ["H", "2i", 0.1319, 0.7008, 0.4746], ["H", "2i", 0.162, 0.5534, 0.5551], ["H", "2i", 0.2194, 0.6593, 0.9301], ["H", "2i", 0.2847, 0.8559, 0.1265], ["H", "2i", 0.3076, 0.3288, 0.1605], ["H", "2i", 0.3419, 0.9503, 0.5688], ["H", "2i", 0.3637, 0.793, 0.3448], ["H", "2i", 0.375, 0.5292, 0.36], ["H", "2i", 0.392, 0.7142, 0.7324], ["H", "2i", 0.4779, 0.7073, 0.5796], ["H", "2i", 0.4981, 0.9661, 0.7169], ["O", "2i", 0.2269, 0.9561, 0.8723], ["O", "2i", 0.2866, 0.0896, 0.0784], ["N", "2i", 0.1584, 0.2273, 0.6748], ["S", "2i", 0.1739, 0.4003, 0.7613]], "relaxed_in": "r²SCAN+rVV10", "starting_structure": "a measured one from the Crystallography Open Database"}, "ground_state": {"method": "r²SCAN+rVV10", "program": "dft", "energy_above_hull_meV_per_atom": 177, "magnetic_order": "none"}, "notes_on_the_results": {"notes": ["By Löwdin's projections, N's p orbital along the axis of Vzz holds 1.55 electrons, and the two across it 1.20 each on average. These counts move charge from anions to cations, so they compare only between sites with like neighbours, and to about 0.03 electron. In our tests such counts followed large changes of a gradient, but not always those of about 10%.", "Where the asymmetry is near 1, Vzz's sign and axis say little.", "The remaining notes are on the crystal's structure and ground state.", "Its volume ends 7% smaller than in the measured structure from which it began. The calculation leaves out thermal and zero-point expansion."]}, "run_times": {"this_property": ["r²SCAN+rVV10 single point with electric field gradients (70 atoms, 72 k-points): 70 s on 16 vCPUs (Intel Xeon).", "r²SCAN+rVV10 single point (70 atoms, 72 k-points): 86 s on 16 vCPUs (Intel Xeon).", "Together these used 42 vCPU-minutes."]}}